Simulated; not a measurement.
{"formula": "Sr2InRh3O8", "space_group": "R3m", "property": "lattice thermal conductivity", "of": {"temperature_K": 600}, "method": {"name": "the phonons' Boltzmann equation with three-phonon, four-phonon and isotope scattering, and wave-like tunnelling between branches, on forces from r²SCAN", "program": "The DFT code, phono3py 4.13 and FourPhonon 1.3, with our own scripts for the force constants", "known_error": "In our test of r²SCAN near 300 K on 7 crystals with such strongly damped phonons, it was typically a factor of 1.4 from the measured value, and mostly too low."}, "notes": ["The crystal is taken as perfectly ordered, and any mixing of its elements on one kind of site, as in a solid solution, would usually lower the conductivity, and greatly if their masses differ widely.", "The conductivity is a mean over directions, for the perfect lattice as it is at 0 K, whether or not that survives to this temperature.", "The force constants were fitted to the forces in 100 randomly displaced supercells, with Born charges found by perturbation theory with r²SCAN.", "The strongest bonds set the cubic forces' share, which says little of a loosely held atom.", "The carriers' medians are weighted by the heat that each mode carries, and that of the free path needn't be the product of the other two. These medians follow whichever modes still carry the heat, so more scattering can raise them.", "The carriers' speed along a direction is only its part that way, and the figures that name no direction are of the mean.", "Branches are counted from the lowest at each wavevector.", "The phonons' mesh has 729 wavevectors, and a listed mode's share of the heat is that of all its equivalent wavevectors together. The modes nearest Γ also stand for the longer waves that the mesh misses, so their shares, and those of the lowest frequencies, depend on the mesh.", "Tunnelling between branches is in the conductivity, and is left out of the shares of the heat and of the medians.", "An element's sites are numbered in the order in which the structure lists them.", "Wavevectors q are in the reciprocal axes of the conventional cell.", "The remaining notes are on the crystal's structure and ground state.", "The gap of an oxide of Zn, Cd, In or tetravalent Sn in r²SCAN is often half the real one."], "caution": "Some of these results are doubtful; see the notes after them.", "values": {"conductivity_W_per_m_K": 1.6, "conductivity_by_axis_W_per_m_K": {"a": 2.0, "b": 2.0, "c": 0.83}, "isotopically_pure_conductivity_W_per_m_K": 1.6, "conductivity_in_100_nm_grains_W_per_m_K": 1.5, "conductivity_by_axis_within_one_100_nm_grain_W_per_m_K": {"a": 1.9, "b": 1.9, "c": 0.76}, "frequency_below_which_heat_is_carried_in_100_nm_grains_cm-1": {"50%": 141, "90%": 274}, "percent_of_heat_by_the_lowest_three_branches_in_100_nm_grains": 43, "lattice_thermal_diffusivity_mm2_per_s": 0.58, "isochoric_heat_capacity_MJ_per_m3_K": 2.73, "heat_carriers": {"median_free_path_nm": 3.1, "median_speed_km_per_s": 2.8, "median_lifetime_ps": 1.1, "percent_of_heat_capacity_that_carries_half_the_heat": 2.4}, "heat_carriers_along_the_best_direction": {"median_speed_km_per_s": 2.1, "median_lifetime_ps": 1.0, "percent_of_heat_capacity_that_carries_half_the_heat": 1.7}, "heat_carriers_along_the_worst_direction": {"median_speed_km_per_s": 2.8, "median_lifetime_ps": 2.4, "percent_of_heat_capacity_that_carries_half_the_heat": 0.16}, "frequency_below_which_heat_is_carried_cm-1": {"50%": 110, "90%": 263}, "percent_of_heat_by_frequency_cm-1": {"0 to 50": 37, "50 to 100": 11, "100 to 150": 5, "150 to 200": 11, "200 to 250": 16, "250 to 300": 14, "over 300": 4}, "percent_of_heat_by_branch": {"1": 15, "2": 19, "3": 12, "4": 2, "5": 2, "6": 2, "7 to 42": 48}, "modes_that_carry_the_most_heat": [{"branch": 3, "at": "q = (1/9, 0, 0)", "equivalent_wavevectors": 6, "frequency_cm-1": 41, "speed_km_per_s": 5.8, "lifetime_ps": 3.9, "percent_of_heat": 4.0}, {"branch": 2, "at": "q = (1/9, 0, 1/3)", "equivalent_wavevectors": 6, "frequency_cm-1": 29, "speed_km_per_s": 3.2, "lifetime_ps": 13, "percent_of_heat": 3.3}, {"branch": 2, "at": "q = (1/9, 0, 0)", "equivalent_wavevectors": 6, "frequency_cm-1": 21, "speed_km_per_s": 3.0, "lifetime_ps": 12, "percent_of_heat": 3.2}, {"branch": 3, "at": "q = (0, 1/9, 1/3)", "equivalent_wavevectors": 6, "frequency_cm-1": 47, "speed_km_per_s": 5.0, "lifetime_ps": 2.8, "percent_of_heat": 1.9}, {"branch": 1, "at": "q = (1/9, 0, 1/3)", "equivalent_wavevectors": 6, "frequency_cm-1": 23, "speed_km_per_s": 2.9, "lifetime_ps": 8.2, "percent_of_heat": 1.8}, {"branch": 1, "at": "q = (1/9, 1/9, 1/3)", "equivalent_wavevectors": 12, "frequency_cm-1": 32, "speed_km_per_s": 3.0, "lifetime_ps": 3.9, "percent_of_heat": 1.4}, {"branch": 1, "at": "q = (2/9, 0, 1/3)", "equivalent_wavevectors": 6, "frequency_cm-1": 36, "speed_km_per_s": 3.7, "lifetime_ps": 5.3, "percent_of_heat": 1.4}, {"branch": 2, "at": "q = (0, 1/9, 1/3)", "equivalent_wavevectors": 6, "frequency_cm-1": 29, "speed_km_per_s": 3.5, "lifetime_ps": 4.1, "percent_of_heat": 1.3}], "heat_capacity_weighted_anharmonic_linewidth_percent_of_frequency": 6.5, "cubic_forces_at_classical_thermal_displacements_percent_of_harmonic": 21, "four_phonon_percent_of_heat_carrying_phonons_scattering": 8, "tunnelling_percent_of_conductivity": 32}, "structure": {"cell": {"a": 6.311, "c": 17.296}, "sites": [["Sr", "3a", 0, 0, 0], ["Sr", "3a", 0, 0, 0.3423], ["In", "3a", 0, 0, 0.5177], ["Rh", "9b", 0.1642, 0.8358, 0.8264], ["O", "3a", 0, 0, 0.2114], ["O", "3a", 0, 0, 0.7716], ["O", "9b", 0.1663, 0.8337, 0.1006], ["O", "9b", 0.1799, 0.8201, 0.559]], "relaxed_in": "r²SCAN", "starting_structure": "a calculated one from the Alexandria database"}, "ground_state": {"method": "r²SCAN", "program": "dft", "energy_above_hull_meV_per_atom": 92, "magnetic_order": "none"}, "notes_on_the_results": {"notes": ["The conductivity would be 8% higher without four-phonon scattering, and 3% lower in the relaxation-time approximation.", "Our own correction for the longest sound waves, which phono3py's mesh samples poorly, gives 6% of the conductivity.", "The grains' walls are taken to scatter every phonon. The conductivity in grains includes 0.51 W/(m K) of tunnelling, which was calculated again with the walls' scattering added to the modes' widths. The values by axis within one grain include tunnelling.", "Tunnelling isn't calculated again for the mean values without four-phonon scattering and with one isotope of each element, but is held at 0.51 W/(m K).", "By the fitted force constants, the lowest optical mode at Γ is 88 cm⁻¹, moving the atoms mostly perpendicular to c, with 77% of its kinetic energy on Sr (68% on Sr2) and 11% on Rh; and the lowest mode of the waves that double the cell, at q = (0, 0, 3/2), is 6 cm⁻¹, moving the atoms mostly perpendicular to c, with 43% of its kinetic energy on Rh, 32% on Sr (28% on Sr2) and 18% on O. Under 40 cm⁻¹ the fit can be off by tens of cm⁻¹, and can hide a weak instability. A mode can be low because its atoms are heavy, so these shares needn't show which atom is held most loosely.", "At 600 K its phonons are strongly damped. Heat then also shifts their frequencies, which is left out, and can change the value by a third or more.", "In its harmonic spectrum, by frozen waves, a mode at Γ or on the zone's boundary is too soft, beside the calculation's noise, to be sure of its frequency or that it's real."]}, "run_times": {"this_property": ["Drawing of randomly displaced supercells: 2 s on 4 vCPUs (AMD EPYC).", "r²SCAN single point, 102 runs: from 5 s (42 atoms, 12 k-points) to 36 s (70 atoms, 18 k-points) on 16 vCPUs, summing to 27 min.", "r²SCAN single point, 2 runs (42 atoms, 9 k-points): 29 to 32 s each on 4 vCPUs (Intel Xeon).", "r²SCAN DFPT permittivity and Born charges with their ground state (14 atoms, 108 k-points, further k-points of its own for the field's response): 38 s on 16 vCPUs (Intel Xeon).", "phono3py and FourPhonon, phonon Boltzmann transport with three-phonon scattering and randomly sampled four-phonon processes, after a fit of force constants to given forces (14 atoms, 729 three-phonon q-points): 4.8 min on 16 vCPUs (AMD EPYC).", "Together these used 8.8 vCPU-hours."]}}